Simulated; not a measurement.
{"formula": "Tl2MnNp2Se6", "space_group": "C2/m", "property": "refractive index and optical absorption", "method": {"name": "r²SCAN+rVV10 by independent particles, moved to HSE06's gap, without excitons, local fields, phonons or spin–orbit coupling", "program": "dft", "known_error": "We have no test on magnets, and in our tests on 54 other crystals with direct gaps over 1.2 eV, it missed the refractive index measured below the gap by 3% on average."}, "notes": ["Spin–orbit coupling, which is left out, splits a partly filled f shell, and may change the gap and this spectrum markedly.", "The onsets share the error of HSE06's gap. We have no test on such magnets, and in our tests on four magnetic dioxides of actinides HSE06 missed the measured gap by 0.3 eV on average.", "The remaining notes are on the crystal's structure and ground state.", "A partly filled 5f shell has several states in r²SCAN, and a calculation can end in one that is up to 0.1 eV per atom above the lowest, with another gap and another ranking of the magnetic orders.", "The ground state's moments on neptunium are the spins alone, without the orbital moments that spin–orbit coupling brings. The real moments on neptunium, and their order, may be quite different, or they may vanish.", "r²SCAN puts the filled 5f levels of neptunium too high and the empty ones too low, so the real gap may be much wider than r²SCAN's.", "r²SCAN+rVV10 can choose the wrong magnetic order, or give one to a crystal that really has none."], "caution": "Some of these results are doubtful; see the notes after them.", "values": {"refractive_index_at_long_wavelengths": 2.73, "electronic_permittivity": 7.48, "refractive_index_at_589_nm": 3.09, "refractive_index_at_589_nm_by_polarisation": {"at 45° from b": 2.95, "at 28° from c": 3.09, "another way at 45° from b": 3.23}, "birefringence_at_long_wavelengths": 0.096, "birefringence_at_589_nm": 0.287, "abbe_number": null, "onset_of_direct_absorption_at_1_per_μm_eV": 1.7, "onset_above_band_gap_eV": 0.11, "onset_of_direct_absorption_at_10_per_μm_eV": 2.11, "direct_absorption_at_589_nm_per_μm": 9.8, "efficiency_of_an_ideal_solar_cell_0.5_μm_thick_by_direct_absorption_percent": 26.5}, "structure": {"cell": {"a": 7.016, "b": 12.117, "c": 8.056, "beta": 106.96}, "sites": [["Tl", "4g", 0, 0.168, 0], ["Mn", "2c", 0, 0, 0.5], ["Np", "4h", 0, 0.3332, 0.5], ["Se", "4i", 0.2555, 0, 0.301], ["Se", "8j", 0.2326, 0.1641, 0.7032]], "relaxed_in": "r²SCAN+rVV10", "starting_structure": "a calculated one from the Alexandria database"}, "ground_state": {"method": "r²SCAN+rVV10", "program": "dft", "energy_above_hull_meV_per_atom": 52, "magnetic_order": "antiferromagnetic"}, "notes_on_the_results": {"notes": ["Every transition is moved up by 0.96 eV, which makes the least direct gap 1.67 eV, as in HSE06. The band gap in HSE06 is 1.59 eV, and without phonons nothing is absorbed between the two.", "The transition across r²SCAN+rVV10's least direct gap is forbidden or nearly so: its Kane energy 2|p|²/m is under 0.01 eV. The first transition at that point whose mean Kane energy is 1 eV or more lies 2.15 eV higher.", "Some polarisation reaches 1 per μm at 1.69 eV, and at 1.77 eV all of them do, a spread of 0.08 eV. The first polarisation lies at 29° from b and the last at 21° from a, 89° apart.", "Up to 9 eV, the mean ε₂, smoothed by 0.1 eV, has peaks of 2.5 at 2.1 eV and 10 at 5.6 eV.", "Light of 589 nm lies above the direct gap, so the index there is the real part of a complex one, which we haven't tested and which can change fast with the wavelength. The mean index doesn't rise from 656 nm to 486, where it is 3.20 and 2.99, so it has no Abbe number.", "Sunlight (AM1.5G) offers 25.8 mA/cm² above the band gap of 1.59 eV, of which a film 500 nm thick on a mirror, with no reflection at its front, absorbs 22.3 by direct transitions. With only the radiative loss of a perfect absorber with that gap, a film's efficiency would be 26.5%. That is as uncertain as the absorption near the edge.", "The shift exceeds the gap that it corrects, so the strength of the absorption near the edge is uncertain. Where that absorption is strong, the index is uncertain too, even at long wavelengths. In a magnet one shift for all transitions is crude, and those within an ion's own shell, which colour many such crystals, are missing. Its magnetic order, with its orbitals, has less symmetry than the given structure, and so adds to any difference between polarisations. Domains, or warmth, would average that part out. With Tl and Np, spin–orbit coupling could lower the edge by anything from almost nothing to about 1.2 eV, and no value from this spectrum is corrected for that. If p, d or f levels of Tl and Np form a band edge, spin–orbit coupling mixes them, which can brighten a weak or forbidden transition, though not one that parity forbids, and can shrink the spread between polarisations. r²SCAN+rVV10 misplaces the f levels of Np, so the transitions from or to them are unreliable.", "The remaining notes are on the crystal's structure and ground state.", "The ground state's band edges weren't searched for again with spin–orbit coupling, so its gap with that may be too wide."]}, "run_times": {"this_property": ["HSE06 single point with band energies, 2 runs (22 atoms, 18 k-points, bands at 7 k-points, spin-polarised): 59 to 63 min each on 32 vCPUs (Intel Xeon).", "PBEsol+U single point, 2 runs (22 atoms, 4 k-points, spin-polarised): 44 s to 7.2 min each on 4 vCPUs (Intel Xeon).", "PBEsol+U search for the lowest filling of the orbitals (22 atoms, 4 k-points, spin-polarised, light settings): 9.8 min on 4 vCPUs (Intel Xeon).", "r²SCAN+rVV10 single point with independent-particle optics, 2 runs (22 atoms, 72 k-points, spin-polarised): 4.8 min (1 k-point for the optics, 93 empty bands) and 1.8 h (173 empty bands, k·p interpolation between the k-points) on 16 vCPUs (Intel Xeon).", "Together these used 96 vCPU-hours."]}}